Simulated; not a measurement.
{"material": "amorphous SiO₂/largely crystalline HfO₂ with an oxide layer of 75% Zr and 25% Sc", "family": "dipole layers between amorphous silica and largely crystalline hafnia", "design": {"dopant": "Zr", "codopant": "Sc", "share": 25}, "added_cations_1e14_per_cm2": {"Sc": 1.81, "Zr": 5.44}, "method": "Learned potentials made this structure. NEP89 quenched the two films, and PET-MAD relaxed them, and then, with every mass set to 25 u, melted the middle of the stack at 5000 K, held it at 3200 K for 4.5 ps, cooled it to 1400 K in 9 ps and then to 100 K, and relaxed it. r²SCAN at 500 eV (PAW, Γ point, dipole correction) then relaxed it for up to 12 steps, towards 0.12 eV/Å. Atoms tagged 0 stayed where the potentials put them, and those tagged 2 moved as one body. The undoped stacks' and crystalline oxides' values were calculated beforehand in the DFT code, with the same PAW files. A threshold shift is the vacuum step of a blank, which is the same stack with a layer of HfO₂, less this stack's.", "check_against_measurements": "This method missed its check: for six elements, differences between mean shifts were 0.32 V off, where 0.25 was allowed and predicting no change gives 0.44. That supports a large change's direction, and not its size. The other quantities are unchecked. Measured with Sc alone, in other stacks: −0.05 V for a whole film of its oxide, with fixed charge taken out (Adachi et al., ECS Transactions 11(4), 157, 2007). No measured shift was compared for Zr.", "limits": "There is no silicon channel, gate metal or fixed charge, and the layer was put at the interface by hand. The potentials have no explicit long-range electrostatics. PET-MAD's energies favour large dipoles more than r²SCAN's do, so it probably exaggerates differences between layers. The slab's free faces can set its gap. The melt's height is fixed by an assumed volume for each oxide, which the added thickness mostly repeats.", "note": "This is one small glass. Its step scatters from glass to glass by 0.6 to 1.2 V, depending on the layer, so only the mean of many is a prediction. A state's shares are as the DFT code divides it among the atoms, and another division would give other shares.", "zero_of_the_shifts": "The blank only adds HfO₂ to HfO₂, which should shift nothing, yet its vacuum step lies 0.26 ± 0.05 V from that of the stack with no layer, for an unknown cause. So the zero of these shifts is unsure by about that much, and those from the blank were mostly more negative than the measured ones. This layer's mean shift is negative from the blank and positive from the stack with no layer, so the calculation doesn't show which way it moves a threshold.", "threshold_shift_of_all_cells_V": {"mean": -0.095, "standard_error": 0.066, "cells": 127, "mean_from_the_stack_with_no_layer": 0.167}, "r2SCAN": {"vacuum_step_hafnia_less_silica_eV": -2.103, "slab_gap_eV": 4.142, "highest_filled_state_shares": {"O": 0.95, "Si": 0.01, "Hf": 0.04, "Zr": 0.01, "Sc": 0.0}, "lowest_empty_state_shares": {"O": 0.3, "Si": 0.01, "Hf": 0.08, "Zr": 0.52, "Sc": 0.1}, "threshold_shift_V": 0.423, "largest_force_left_eV_per_angstrom": 0.113, "dopants": {"Sc": {"effective_coordination_number": 4.94, "oxygen_bond_angstrom": 2.1, "share_of_its_oxygens_on_Si": 0.6, "share_of_its_oxygens_on_Hf": 0.6}, "Zr": {"effective_coordination_number": 5.26, "oxygen_bond_angstrom": 2.086, "share_of_its_oxygens_on_Si": 0.41, "share_of_its_oxygens_on_Hf": 0.63}}, "Si_O_Si_bridges": 39, "oxygens_on_one_Si": 18, "O_O_bonds": 0}, "structure_from_the_learned_potentials": {"cell_angstrom": [10.5, 10.5, 29.0], "elements": "O O Si O O Si O Si Si O O O Si O O O O O O O O O O Si O O O O O Si Si O Si Si O O O O Si O O O O Si Si O Si Si Si O O Si Si O Si O O O Si O O O Si O Si O O Si O O O Si O O Hf O O O Hf O Hf O O O O O O Hf O O Hf O O O O O Hf O Hf O Hf O Hf O Hf Hf O Hf Hf Hf O Hf O O Hf O O Hf O Hf O Hf O O O O O O O O Hf Hf O Hf O O O O Hf O Hf O O O Zr O O Zr Zr Zr O O O O O O Sc Sc Zr O O O O O O Zr O", "tags": "10111001000001111011110001100110010111100010001010000010110100100001101012122121121112211211112112221122221222212121212211221221111211122221121211111111111111111111111", "positions_angstrom": [[6.934, 7.742, 11.347], [4.267, 9.809, 8.734], [10.415, 2.756, 16.302], [3.802, 3.01, 11.352], [6.33, 3.454, 13.607], [1.011, 0.326, 6.687], [6.202, 9.382, 6.814], [7.678, 0.642, 11.783], [4.406, 6.244, 7.156], [1.91, 1.123, 5.585], [3.037, 5.492, 7.546], [6.726, 3.792, 5.126], [10.164, 8.204, 6.574], [0.708, 6.016, 10.245], [6.084, 0.83, 11.774], [9.889, 4.301, 16.062], [9.246, 4.336, 10.52], [7.624, 4.59, 7.544], [2.277, 9.345, 10.52], [4.587, 0.598, 13.946], [1.142, 3.459, 11.412], [9.215, 1.667, 16.268], [8.337, 10.475, 7.804], [10.288, 6.881, 9.116], [7.386, 8.302, 8.853], [2.188, 3.9, 9.3], [3.408, 2.936, 17.124], [5.408, 3.419, 7.408], [9.9, 5.67, 8.11], [1.783, 9.317, 12.085], [6.796, 7.465, 12.917], [10.489, 1.35, 7.392], [3.357, 1.663, 6.112], [0.148, 4.786, 11.235], [8.288, 2.269, 6.472], [10.213, 5.221, 12.749], [2.163, 0.189, 12.864], [2.461, 8.035, 12.893], [7.973, 8.424, 10.332], [9.252, 4.658, 5.622], [2.946, 2.609, 7.393], [0.332, 9.541, 5.961], [5.386, 8.059, 16.218], [2.288, 4.052, 7.722], [7.985, 3.82, 6.154], [8.599, 2.178, 9.108], [8.181, 3.177, 10.28], [4.647, 9.438, 7.193], [2.765, 10.346, 9.304], [0.233, 6.815, 5.939], [1.908, 10.267, 7.911], [6.268, 4.406, 8.397], [8.918, 1.454, 7.711], [4.84, 5.424, 5.79], [2.047, 7.18, 14.204], [10.433, 8.205, 8.188], [0.175, 9.163, 12.294], [6.708, 3.825, 9.857], [7.622, 9.087, 7.468], [9.277, 7.486, 10.26], [4.16, 0.255, 6.34], [5.475, 5.844, 8.364], [6.217, 4.909, 14.311], [4.175, 7.852, 6.946], [10.364, 5.351, 6.578], [8.543, 8.26, 6.415], [1.026, 4.237, 6.72], [2.42, 2.876, 10.531], [3.403, 2.74, 14.08], [4.233, 2.712, 5.196], [8.195, 2.176, 11.546], [5.255, 3.833, 5.811], [3.115, 5.582, 17.081], [6.586, 0.808, 23.814], [6.776, 2.498, 19.78], [6.589, 4.308, 23.824], [1.335, 0.806, 23.814], [6.14, 0.679, 16.642], [2.63, 9.549, 23.445], [3.25, 6.772, 19.35], [6.764, 6.071, 19.737], [9.356, 2.556, 22.054], [5.474, 2.691, 18.315], [0.469, 10.042, 15.176], [8.31, 0.173, 13.209], [9.028, 7.808, 23.866], [6.634, 6.055, 21.862], [2.568, 0.99, 14.609], [5.544, 7.729, 20.263], [6.631, 9.558, 21.856], [1.294, 9.765, 19.593], [0.224, 0.871, 20.222], [0.444, 7.894, 20.191], [7.534, 8.855, 18.063], [6.635, 2.565, 21.86], [2.562, 0.928, 19.096], [5.559, 9.825, 15.137], [1.383, 6.052, 21.862], [2.633, 2.552, 23.448], [6.587, 7.809, 23.815], [6.358, 9.472, 19.703], [5.541, 6.113, 18.055], [7.882, 9.555, 23.44], [4.103, 9.551, 22.054], [10.469, 0.806, 22.34], [7.883, 2.554, 23.444], [7.719, 0.853, 19.018], [7.883, 6.055, 23.447], [2.632, 6.05, 23.449], [10.468, 7.805, 22.341], [3.776, 7.802, 23.872], [4.257, 4.414, 18.392], [3.781, 4.3, 23.874], [0.166, 4.276, 20.173], [5.217, 7.802, 22.344], [3.542, 0.124, 16.18], [4.105, 6.053, 22.061], [1.321, 2.545, 19.67], [1.335, 7.802, 23.817], [10.472, 4.306, 22.344], [5.454, 4.413, 20.209], [4.296, 0.992, 17.861], [9.028, 0.803, 23.865], [9.354, 9.556, 22.049], [9.407, 7.694, 16.478], [3.776, 0.797, 23.867], [1.385, 2.562, 21.861], [10.264, 9.572, 18.145], [8.111, 6.218, 18.061], [0.276, 2.872, 17.943], [9.346, 7.779, 18.752], [5.222, 4.305, 22.348], [7.654, 9.38, 15.532], [1.58, 5.949, 19.807], [0.236, 6.218, 18.328], [4.108, 2.555, 22.061], [1.381, 9.553, 21.858], [9.031, 4.303, 23.868], [5.217, 0.803, 22.342], [0.425, 7.405, 14.536], [0.771, 8.575, 16.418], [1.338, 4.305, 23.822], [4.758, 9.523, 18.437], [9.356, 6.055, 22.058], [3.055, 4.202, 15.458], [7.469, 5.557, 15.232], [2.501, 1.329, 9.947], [3.827, 7.555, 17.55], [7.294, 7.333, 16.444], [8.053, 0.258, 17.086], [6.136, 6.0, 13.103], [2.287, 5.608, 14.221], [5.446, 0.812, 20.227], [7.948, 4.105, 19.446], [4.93, 4.849, 15.273], [2.6, 7.871, 15.619], [9.564, 5.783, 14.441], [9.524, 4.593, 18.285], [9.488, 9.244, 13.85], [2.125, 8.747, 17.983], [2.67, 4.112, 19.619], [8.181, 9.99, 10.729], [8.338, 7.486, 13.608], [8.095, 7.648, 20.231], [1.24, 2.445, 15.431], [5.01, 2.226, 12.726], [5.919, 8.598, 13.618]]}, "structure_after_r2SCAN": {"cell_angstrom": [10.5, 10.5, 29.0], "elements": "O O Si O O Si O Si Si O O O Si O O O O O O O O O O Si O O O O O Si Si O Si Si O O O O Si O O O O Si Si O Si Si Si O O Si Si O Si O O O Si O O O Si O Si O O Si O O O Si O O Hf O O O Hf O Hf O O O O O O Hf O O Hf O O O O O Hf O Hf O Hf O Hf O Hf Hf O Hf Hf Hf O Hf O O Hf O O Hf O Hf O Hf O O O O O O O O Hf Hf O Hf O O O O Hf O Hf O O O Zr O O Zr Zr Zr O O O O O O Sc Sc Zr O O O O O O Zr O", "tags": "10111001000001111011110001100110010111100010001010000010110100100001101012122121121112211211112112221122221222212121212211221221111211122221121211111111111111111111111", "positions_angstrom": [[6.932, 7.777, 11.324], [4.267, 9.809, 8.734], [10.393, 2.81, 16.202], [3.799, 3.07, 11.279], [6.344, 3.518, 13.535], [1.011, 0.326, 6.687], [6.202, 9.382, 6.814], [7.666, 0.681, 11.731], [4.406, 6.244, 7.156], [1.91, 1.123, 5.585], [3.037, 5.492, 7.546], [6.726, 3.792, 5.126], [10.164, 8.204, 6.574], [0.722, 6.031, 10.235], [6.074, 0.891, 11.679], [9.871, 4.355, 15.969], [9.25, 4.36, 10.491], [7.624, 4.59, 7.544], [2.24, 9.35, 10.48], [4.59, 0.681, 13.882], [1.122, 3.459, 11.41], [9.191, 1.726, 16.163], [8.337, 10.475, 7.804], [10.288, 6.881, 9.116], [7.386, 8.302, 8.853], [2.132, 3.902, 9.288], [3.363, 2.986, 17.042], [5.408, 3.419, 7.408], [9.9, 5.67, 8.11], [1.742, 9.35, 12.032], [6.745, 7.521, 12.885], [10.489, 1.35, 7.392], [3.357, 1.663, 6.112], [0.151, 4.8, 11.206], [8.288, 2.269, 6.472], [10.205, 5.258, 12.712], [2.156, 0.217, 12.803], [2.412, 8.064, 12.823], [7.989, 8.445, 10.317], [9.252, 4.658, 5.622], [2.946, 2.609, 7.393], [0.332, 9.541, 5.961], [5.366, 8.132, 16.142], [2.288, 4.052, 7.722], [7.985, 3.82, 6.154], [8.599, 2.178, 9.108], [8.189, 3.194, 10.265], [4.647, 9.438, 7.193], [2.767, 10.355, 9.291], [0.233, 6.815, 5.939], [1.908, 10.267, 7.911], [6.268, 4.406, 8.397], [8.918, 1.454, 7.711], [4.84, 5.424, 5.79], [2.014, 7.211, 14.132], [10.433, 8.205, 8.188], [0.132, 9.224, 12.26], [6.71, 3.828, 9.858], [7.622, 9.087, 7.468], [9.288, 7.498, 10.267], [4.16, 0.255, 6.34], [5.475, 5.844, 8.364], [6.188, 4.949, 14.277], [4.175, 7.852, 6.946], [10.364, 5.351, 6.578], [8.543, 8.26, 6.415], [1.026, 4.237, 6.72], [2.391, 2.885, 10.51], [3.387, 2.801, 13.976], [4.233, 2.712, 5.196], [8.225, 2.203, 11.54], [5.255, 3.833, 5.811], [3.076, 5.638, 16.978], [6.558, 0.878, 23.705], [6.746, 2.569, 19.672], [6.561, 4.377, 23.715], [1.306, 0.876, 23.706], [6.113, 0.753, 16.572], [2.602, 9.618, 23.336], [3.209, 6.818, 19.238], [6.726, 6.134, 19.626], [9.328, 2.626, 21.946], [5.444, 2.769, 18.214], [0.442, 10.087, 15.104], [8.25, 0.202, 13.176], [8.999, 7.878, 23.758], [6.606, 6.124, 21.753], [2.566, 1.05, 14.522], [5.509, 7.8, 20.157], [6.603, 9.627, 21.748], [1.259, 9.84, 19.48], [0.195, 0.938, 20.119], [0.41, 7.962, 20.088], [7.504, 8.93, 17.98], [6.607, 2.634, 21.751], [2.522, 0.998, 18.994], [5.539, 9.893, 15.067], [1.354, 6.122, 21.753], [2.605, 2.621, 23.339], [6.558, 7.879, 23.706], [6.312, 9.539, 19.593], [5.51, 6.184, 17.956], [7.854, 9.624, 23.332], [4.074, 9.62, 21.946], [10.44, 0.875, 22.232], [7.855, 2.624, 23.336], [7.706, 0.942, 18.921], [7.855, 6.124, 23.338], [2.603, 6.119, 23.341], [10.44, 7.874, 22.232], [3.748, 7.872, 23.763], [4.218, 4.484, 18.288], [3.753, 4.37, 23.765], [0.128, 4.344, 20.058], [5.189, 7.872, 22.235], [3.508, 0.179, 16.099], [4.077, 6.122, 21.952], [1.287, 2.609, 19.563], [1.306, 7.871, 23.708], [10.443, 4.375, 22.236], [5.419, 4.481, 20.102], [4.269, 1.068, 17.77], [8.999, 0.872, 23.757], [9.326, 9.626, 21.94], [9.362, 7.784, 16.383], [3.747, 0.866, 23.759], [1.357, 2.631, 21.752], [10.236, 9.644, 18.047], [8.086, 6.29, 17.962], [0.251, 2.939, 17.835], [9.312, 7.851, 18.662], [5.194, 4.374, 22.24], [7.62, 9.452, 15.459], [1.541, 6.01, 19.701], [0.205, 6.29, 18.212], [4.079, 2.624, 21.952], [1.353, 9.622, 21.749], [9.002, 4.373, 23.759], [5.188, 0.872, 22.233], [0.397, 7.432, 14.486], [0.748, 8.626, 16.338], [1.31, 4.374, 23.714], [4.723, 9.589, 18.348], [9.327, 6.124, 21.949], [3.015, 4.231, 15.368], [7.44, 5.583, 15.191], [2.495, 1.335, 9.944], [3.787, 7.614, 17.435], [7.269, 7.396, 16.355], [8.026, 0.326, 17.002], [6.052, 6.078, 13.109], [2.272, 5.646, 14.135], [5.416, 0.887, 20.118], [7.916, 4.18, 19.348], [4.91, 4.846, 15.246], [2.58, 7.919, 15.53], [9.522, 5.821, 14.377], [9.488, 4.664, 18.174], [9.444, 9.294, 13.809], [2.108, 8.821, 17.892], [2.63, 4.176, 19.508], [8.193, 10.017, 10.705], [8.268, 7.529, 13.613], [8.071, 7.694, 20.141], [1.222, 2.496, 15.343], [5.012, 2.294, 12.64], [5.865, 8.678, 13.542]]}, "run_times": ["melt and quench of 2 cells with the learned potential PET-MAD, 64 runs (167 atoms): 2,352 to 5,204 s each on 4 vCPUs (AMD EPYC, Intel Xeon).", "r²SCAN relaxation, 128 runs (167 atoms): 99 to 1,208 s each on 16 vCPUs (AMD EPYC, Intel Xeon).", "HSE06 single point, 4 runs (167 atoms): 460 to 646 s each on 16 vCPUs (AMD EPYC)."]}